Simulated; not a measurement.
{"formula": "K2Ti(O2)F4·H2O", "space_group": "P2_1/c", "property": "orbital make-up of the electronic states", "method": {"name": "r²SCAN, with Löwdin's projections of the states", "program": "our DFT code", "known_error": "In our tests on 61 crystals, our DFT code and VASP agreed within 0.05 eV on a centre and 1 point on a share nine times in ten, but another choice of orbitals often changes a share by 10 to 60% of itself, and typically moves a centre by 0.1 eV, or by 0.3 for an early metal's d and 0.7 for a metal's p."}, "notes": ["Our DFT code projects the states on free atoms' orbitals, made orthogonal by Löwdin's method, and our own script averages over energy, so counts and shares are approximate.", "A shell's centre is the mean energy of the middle 80% of its filled states, over all its element's atoms, and its marks are the means around their 10% and 90% points. Its count includes its share of the bonds, so a formally empty shell has one too.", "What a shell has below the lowest energy that is counted, as in the 2s bands of N, O and F, is left out, so its count can be short.", "Energies are from the valence-band top, and states are counted down to −12 eV, or −17 for K 3p. A shell may have gaps between its marks, so its centre is a mean and needn't be a level. Weight in a distant band can pull a mark far out, and the centre too.", "The shares of the highest filled and the lowest empty state are means over any states that are degenerate with them. Those within 0.3 eV can differ, since a flatter band nearby can outweigh that state.", "The rest of the states lies in shells that aren't named, such as most elements' outer s, or in no orbital, as between the atoms. Most metals' empty p shells aren't projected on, so their neighbours' counts and shares take in part of that weight.", "The remaining notes are on the crystal's structure and ground state.", "In a wide-gap oxide of Ti, V, Nb, Ta, Mo or W, the gap in r²SCAN is typically 0 to 15% below the measured edge of absorption, by our tests."], "structure": {"cell": {"a": 5.976, "b": 14.224, "c": 8.445, "beta": 119.38}, "sites": [["K", "4e", 0.1932, 0.2124, 0.2887], ["K", "4e", 0.2367, 0.589, 0.7948], ["Ti", "4e", 0.4345, 0.598, 0.3664], ["O", "4e", 0.1634, 0.1318, 0.5924], ["O", "4e", 0.3319, 0.7181, 0.265], ["O", "4e", 0.3369, 0.7089, 0.4383], ["H", "4e", 0.0553, 0.0931, 0.4876], ["H", "4e", 0.2671, 0.0882, 0.6893], ["F", "4e", 0.0944, 0.5474, 0.2383], ["F", "4e", 0.2116, 0.1251, -0.0007], ["F", "4e", 0.4586, 0.5473, 0.5996], ["F", "4e", 0.4734, 0.5731, 0.1553]], "relaxed_in": "r²SCAN", "starting_structure": "a measured one from the Crystallography Open Database"}, "values": {"filled_shells": {"K 3p": {"electrons_per_atom": 6.0, "centre_eV": -11.86, "lower_mark_eV": -12.0, "upper_mark_eV": -11.7}, "Ti 3d": {"electrons_per_atom": 1.8, "centre_eV": -4.3, "lower_mark_eV": -5.8, "upper_mark_eV": -1.2}, "O 2p": {"electrons_per_atom": 4.6, "centre_eV": -3.64, "lower_mark_eV": -6.9, "upper_mark_eV": -0.5}, "H 1s": {"electrons_per_atom": 0.3, "centre_eV": -7.74, "lower_mark_eV": -8.2, "upper_mark_eV": -4.9}, "F 2p": {"electrons_per_atom": 5.6, "centre_eV": -4.1, "lower_mark_eV": -5.6, "upper_mark_eV": -3.2}}, "shares_within_0.3_eV_of_the_valence_band_top_percent": {"O 2p": 91, "Ti 3d": 5, "F 2p": 3, "the rest": 1}, "shares_within_0.3_eV_of_the_conduction_band_bottom_percent": {"Ti 3d": 82, "F 2p": 9, "O 2p": 7, "the rest": 3}, "shares_of_the_highest_filled_state_percent": {"O 2p": 91, "Ti 3d": 5, "F 2p": 3, "the rest": 1}, "shares_of_the_lowest_empty_state_percent": {"Ti 3d": 83, "F 2p": 7, "O 2p": 6, "the rest": 3}}, "ground_state": {"method": "r²SCAN", "program": "our DFT code", "energy_above_hull_meV_per_atom": 66, "magnetic_order": "none"}, "notes_on_the_results": {"notes": ["The highest energy at which K 3p holds most of the states is −11.71 eV, and the next band begins 3.50 eV above that."]}, "run_times": {"this_property": ["Our DFT code, r²SCAN single point with density of states (48 atoms, 60 k-points, 320-point k-mesh for the density of states): 2.5 min on 16 vCPUs (AMD EPYC)."]}}